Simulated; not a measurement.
{"formula": "Au4Zn3In", "space_group": "Pmma", "property": "Mössbauer parameters", "of": {"nucleus": "197Au"}, "method": {"name": "r²SCAN", "program": "dft", "known_error": "Those of linear gold(I) were 11 to 38% too small, and those of square-planar gold(III) up to 1.9 mm/s off, most of all where the measured one is near zero."}, "notes": ["Spin–orbit coupling is left out, which can move the gradients at and beside Au and In. In our tests it moved some heavy elements' by next to nothing, and Bi's in Bi₂Se₃ by over half."], "caution": "Some of these results are doubtful; see the notes after them.", "values": {"sites": {"Au1": {"isomer_shift_mm_per_s": null, "quadrupole_splitting_mm_per_s": -0.94, "Vzz_1e21_V_per_m2": -8.22, "asymmetry": 0.71, "Vzz_axis": "towards a neighbouring Au"}, "Au2": {"isomer_shift_mm_per_s": null, "quadrupole_splitting_mm_per_s": null}}}, "structure": {"cell": {"a": 8.975, "b": 6.557, "c": 4.55}, "sites": [["Au", "4g", 0, 0.2326, 0], ["Au", "4k", 0.25, 0.2312, 0.4331], ["Zn", "2c", 0, 0, 0.5], ["Zn", "2e", 0.25, 0, 0.9286], ["Zn", "2f", 0.25, 0.5, 0.9555], ["In", "2d", 0, 0.5, 0.5]], "relaxed_in": "r²SCAN", "starting_structure": "a calculated one from the Alexandria database"}, "ground_state": {"method": "r²SCAN", "program": "dft", "energy_above_hull_meV_per_atom": 67, "magnetic_order": "none"}, "notes_on_the_results": {"notes": ["The parameters are for atoms at rest. Velocities are for the γ ray of 77.3 keV. The splitting has the sign of eQVzz, for the ground level's tabulated quadrupole moment Q of +547 mb (Stone, IAEA, INDC(NDS)-0833, 2021). A site's number counts its element's sites in the structure's order.", "At Au1 the isomer shift comes out as +1.98 mm/s.", "At Au1, a coarser mesh of k-points changes the quadrupole splitting by 0.16 mm/s.", "At Au2 the isomer shift comes out as +1.96 mm/s.", "At Au2 the quadrupole splitting comes out as 0.49 mm/s in size. That isn't given as a value, since a coarser mesh of k-points changes it by 0.17 mm/s.", "By Löwdin's projections in the DFT code, Au1's d orbitals hold 9.76 electrons, and dxy + dx²−y² − (dxz + dyz)/2 − dz² is 0.00, with z along the axis of Vzz. These counts move charge from anions to cations, so they compare only between sites with like neighbours, and to about 0.03 electron. A positive imbalance makes Vzz more positive, but uneven p orbitals, which aren't counted, often outweigh it.", "The isomer shift is against a source in Pt, from the density at the nucleus by a straight line that is fitted to the measured shifts of 12 sites. It misses those by nearly a fifth of their range, so the shift isn't given as a value."]}, "run_times": {"this_property": ["r²SCAN single point with electric field gradients (16 atoms, 700 k-points): 85 s on 4 vCPUs (Intel Xeon).", "r²SCAN single point with electric field gradients on a coarser k-mesh as a check (16 atoms, 320 k-points): 95 s on 4 vCPUs (Intel Xeon).", "r²SCAN single point (16 atoms, 320 k-points): 32 s on 16 vCPUs (Intel Xeon).", "Together these used 21 vCPU-minutes."]}}